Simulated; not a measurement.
{"formula": "Pt", "space_group": "Fm-3m", "property": "dilute substitutional solute", "of": {"solute": "Ni"}, "method": {"name": "r²SCAN supercell, relaxed in a fixed cell and corrected for its strain", "program": "dft", "known_error": "In pure non-magnetic metals, plain r²SCAN missed 22 measured heats of solution by 0.13 eV on average and up to 0.5, 32 changes of volume by 0.6 Å³ and up to 3.8, with transition metals' the worst, and 18 bindings with a vacancy by 0.07 eV and up to 0.2, and all three heats at saturation were 0.3 to 0.7 eV too high."}, "notes": ["One atom of Ni took the place of one of Pt in a supercell of 48 atoms that repeats every 9.7 Å, and the atoms were relaxed in the fixed cell.", "No site between the atoms was calculated. Each relaxation kept its starting symmetry, so a lower form with less would have been missed. Zero-point motion and the entropy of vibrations are left out.", "The values leave out spin–orbit coupling."], "caution": "The crystal's structure or ground state is in some doubt; see the notes after the results.", "values": {"replaces": "Pt", "heat_of_solution_from_its_element_eV": -0.41, "heat_of_solution_at_saturation_eV": 0.01, "change_of_volume_Å3_per_solute_atom": -3.0, "solute_moment_μB": 1.2}, "structure": {"cell": {"a": 3.94}, "sites": [["Pt", "4a", 0, 0, 0]], "relaxed_in": "r²SCAN", "starting_structure": "a measured one from the Crystallography Open Database"}, "ground_state": {"method": "r²SCAN", "program": "dft", "energy_above_hull_meV_per_atom": 0, "magnetic_order": "none"}, "notes_on_the_results": {"notes": ["Its heat of solution is −0.41 eV, counted from ferromagnetic fcc Ni (space group Fm-3m), so dissolving it gives off heat. At saturation the heat is 0.01 eV, with a chemical potential, counted from the element at 0 K, of −0.42 eV for Ni, in equilibrium with solid NiPt₅ from Alexandria. That heat depends on how stable solid NiPt₅ really is, for which only a predicted structure was used. With little or no cost even then, it may dissolve far beyond the dilute limit, or form a compound that isn't listed.", "Relaxing moves the nearest atoms: 12 Pt by 0.04 Å inwards on average. By the cell's stress and the host's bulk modulus, each atom of Ni would shrink the crystal by 3.0 Å³, or 20% of a mean atom's volume. The Ni has a moment of 1.25 μB. A real solute's may fluctuate or be screened, which this calculation can't show, and its size and heat depend on it. The cell has a net moment of 7.92 μB, along the solute's. The host's largest moments, up to 0.19 μB, are on 12 Pt at 2.8 Å from the solute's site.", "The remaining notes are on the crystal's structure and ground state.", "Learned potentials relaxed some other structures of this formula and put them higher, and DFT didn't calculate them, so one may still be lower."]}, "run_times": {"this_property": ["Choice of a supercell: 4 s on 16 vCPUs (AMD EPYC).", "r²SCAN single point, 3 runs (1 atom, 10,080 k-points): 39 to 46 s each on 4 vCPUs (AMD EPYC), summing to 2.1 min.", "r²SCAN single point, 2 runs (48 atoms, spin-polarised): 2.0 min (3×3×3 k-mesh) and 10 min (210 k-points) on 16 vCPUs (AMD EPYC).", "r²SCAN relaxation in a fixed cell, 3 runs (48 atoms, 3×3×3 k-mesh): from 44 s (4 steps) to 2.8 min (spin-polarised, 3 steps) on 16 vCPUs (AMD EPYC), summing to 4.7 min.", "Together these used 4.6 vCPU-hours.", "Its runs, timed or not, include those on the perfect crystal, but not any shared ones behind its elements' energies and its competing phases."]}}